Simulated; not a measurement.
{"step": "cyclo[CH2CH2CHCHCH]* → CpH* + H*", "abbreviations": {"CpH": "cyclopentadiene, C5H6"}, "face": "PtSi(011)", "about": "Part of a network of reactions for the thermal atomic layer deposition of PtSi on itself. The slab was cut from the crystal at rev-vdW-DF2's lattice (a = 5.657, b = 3.626, c = 5.967 Å), and is 8.2 Å thick, with its lowest 50% of atoms held and Si outermost. In rev-vdW-DF2 it had the lowest surface energy of 37 endings of 9 low-index faces that aren't polar, each in its smallest cell, at chemical potentials midway between those of the film's equilibria with its two neighbouring solids. In rev-vdW-DF2's tests of this slab with Cl, CO and an adatom, a finer k-mesh than the energies' moved an energy of adsorption by up to 0.02 eV (1.4%), and more held layers by 0.11 eV (9.7%), where the percentages are of those energies' mean size.", "method": "Plane-wave PAW DFT in our DFT code. rev-vdW-DF2 made the structures and vibrations, from starts that learned potentials proposed, and r²SCAN+rVV10, optB88-vdW and RPBE are single points on those structures. optB88-vdW is close kin to rev-vdW-DF2, so their agreement shows little, and RPBE has no dispersion, so it binds large fragments too weakly. A star marks what is adsorbed. Each fragment is alone in its cell on a clean face, where a film that grows is crowded and rough. Energies are electronic, with no zero-point energy unless they say so. The slab is Pt48Si48, with its lowest 48 atoms held, in a cell of 1.58 nm² by 25 Å, with a dipole correction. Its k-mesh is 2×2 shifted for structures and 2×2 shifted for energies, which are extrapolated from a Gaussian smearing of 0.2 eV. Each energy had a search for lower electronic states. rev-vdW-DF2's also tested for a magnet, and the other methods have spin only where it found one. Wavenumbers are with the slab held still, so by the reduced mass the stretch of a bond to one of its atoms is too low, by up to about half where that atom is much the lighter. Reactants and products are each at their lowest found, and apart, from runs that aren't among those timed here. Atoms count as bonded within 1.22 times the sum of their covalent radii plus 0.1 Å, and hollows of different stacking aren't told apart.", "search": "The learned potential PET-MAD began 18 scans and 40 guesses with the bonds half made, and refined the lowest, which it also tried at 24 other places. Another learned potential climbed from 32 copies of the lowest tops. DFT tried 3 of the lowest paths, and a lower one may exist. Moves between sites and conformers are taken to be faster than the step. One calculator jumped between all these structures, which is the likely cause of any warning on its trajectory's energy.", "known_errors": ["Against 15 barriers of small molecules on Ru, Rh, Ir and NiAl, derived from measurements (three are those of functionals that match molecular beams, one of them RPBE), the mean absolute error was 0.41 eV (46% of the mean size) in rev-vdW-DF2, 0.50 (55%) in r²SCAN+rVV10, 0.35 (39%) in optB88-vdW and 0.16 (18%) in RPBE. On average rev-vdW-DF2 put the 7 from the gas 0.56 eV (77%) too low, the 5 splittings on the surface 0.29 eV (31%) too low and the 3 recombinations 0.28 eV (22%) too high. In rev-vdW-DF2, 29 differences between them of over 0.2 eV (0.87 on average) were 58% off, and 86% had the right sign. So rev-vdW-DF2 missed our pass mark (0.2 eV and 25%, with differences under 50% off and 85% right in sign). RPBE met it. Trends between faces are barely tested. No measured case had a halogen, a precursor or a large ligand, or was on Mo or a silicide.", "A random 162 steps were searched again on PET-MAD alone, about three times as hard and from another seed. In rev-vdW-DF2 its top was over 0.1 eV lower (about 14% of a typical barrier) in 24, and that much higher in 11. Only 10 of the lower ones were converged saddles that lead to the products, and those were at most 0.5 eV lower.", "As a test of the program alone, VASP made r²SCAN+rVV10 single points on the same structures for 1099 steps of smaller fragments without spin. Its barriers differed from our DFT code's by a mean 0.004 eV (0.6% of their mean size), and by at most 0.03."], "outcome": "The top is a saddle that was converged on DFT's forces, with a negative curvature along its mode. DFT relaxations from its two sides gave the structures before and after it. Those could stop at 0.05 eV/Å, so either may be a shelf and no true minimum.", "top_above_the_reactants_eV": {"rev-vdW-DF2": 0.98, "r²SCAN+rVV10": 1.06, "optB88-vdW": 0.9, "RPBE": 0.95, "range": "0.16 eV, 16% of their mean size (0.16 eV without RPBE)"}, "reaction_energy_eV": {"rev-vdW-DF2": -0.36, "r²SCAN+rVV10": -0.5, "optB88-vdW": -0.43, "RPBE": -0.34, "range": "0.16 eV, 39% of their mean size (0.14 eV without RPBE)", "signs": "agree"}, "rates": {"about": "By transition-state theory, at kT/h over the highest in free energy of the top and the two sides, with no tunnelling, diffusion or count of equivalent paths. Where two fragments meet, a constant is per site, and is to be multiplied by both coverages. The adsorbate's atoms vibrate harmonically on a rigid slab, with imaginary modes and those under 50 cm⁻¹ raised to that, which understates the entropy of what is loosely bound.", "°C": [200, 300, 400], "forward": {"rev-vdW-DF2_zero_point_change_to_the_top_eV": -0.17, "rev-vdW-DF2_prefactor_over_the_top_at_300_°C_per_s": "4.0e+13", "log10_rate_constant_per_s": {"rev-vdW-DF2": [4.8, 6.4, 7.6], "r²SCAN+rVV10": [4.0, 5.7, 7.0], "optB88-vdW": [5.7, 7.2, 8.2], "RPBE": [5.2, 6.7, 7.8], "range": [1.7, 1.5, 1.2], "range_without_RPBE": [1.7, 1.5, 1.2]}}, "backward": {"rev-vdW-DF2_zero_point_change_to_the_top_eV": -0.08, "rev-vdW-DF2_prefactor_over_the_top_at_300_°C_per_s": "2.5e+13", "log10_rate_constant_per_s": {"rev-vdW-DF2": [-0.2, 2.2, 3.9], "r²SCAN+rVV10": [-2.5, 0.3, 2.3], "optB88-vdW": [-0.1, 2.3, 4.0], "RPBE": [0.4, 2.7, 4.3], "range": [2.9, 2.4, 2.0], "range_without_RPBE": [2.4, 2.0, 1.7]}}}, "in_rev-vdW-DF2": {"apart": {"cyclo[CH2CH2CHCHCH]*": "C to 1 Pt; C to 1 Si (×2)", "CpH*": "C to 1 Si (×2)", "H*": "H to 1 Si"}, "along_the_path": {"before": {"eV_against_the_top_on_the_structures_mesh": -0.59, "parting_C5–H6_Å": 1.11, "bonded": "C to 1 Si"}, "top": {"eV_against_the_top_on_the_structures_mesh": 0.0, "parting_C5–H6_Å": 1.72, "bonded": "H to 1 Si; C to 1 Si"}, "after": {"eV_against_the_top_on_the_structures_mesh": -0.22, "parting_C5–H6_Å": 2.59, "bonded": "C to 1 Pt; H to 1 Si; C to 1 Si"}}, "at_the_top": {"bonds_to_the_slab_Å": {"H6–Si(s)": [1.58], "C11–Si(s)": [1.93]}, "own_bonds_Å": {"C1–C3": 1.39, "C3–C5": 1.41, "C5–C8": 1.51, "C1–C11": 1.49, "C8–C11": 1.56}, "bader_charge_e": -0.81, "bader_charges_e": {"C1": -0.06, "C3": -0.0, "C5": -0.04, "C8": 0.03, "C11": -0.59}, "work_function_eV": {"clean": 5.07, "with_it": 4.38}, "largest_move_of_a_slab_atom_Å": 0.1, "wavenumbers_cm-1": "565i 61 93 141 177 221 310 496 586 718 745 777 787 817 871 888 919 931 1004 1019 1055 1087 1135 1198 1249 1292 1362 1397 1429 1550 2907 2933 2954 3094 3103 3119", "structure_Å": "C1 0.00 0.00 1.85; H2 -0.72 0.77 1.56; C3 -0.33 -1.21 2.45; H4 -1.35 -1.57 2.58; C5 0.84 -1.92 2.77; H6 0.88 -3.03 1.47; H7 0.86 -2.78 3.44; C8 2.04 -1.06 2.52; H9 2.83 -1.58 1.94; H10 2.51 -0.77 3.48; C11 1.48 0.20 1.80; H12 1.80 1.15 2.25; Si(s) 0.74 -3.15 -0.11; Si(s) 1.93 0.24 -0.07"}}, "run_times": ["a search for a fragment's poses with the learned potential PET-MAD (108 atoms): 907 s on 16 vCPUs (Intel Xeon).", "a search for a step's saddles with the learned potential PET-MAD (108 atoms): 1,274 s on 16 vCPUs (AMD EPYC).", "rev-vdW-DF2 search for a saddle and its ends in our DFT code, with the learned potential PET-MAD choosing the steps, 2 runs (108 atoms): 522 to 808 s each on 16 vCPUs (AMD EPYC).", "rev-vdW-DF2 relaxation of a slab in our DFT code (96 atoms): 43 s on 16 vCPUs (AMD EPYC).", "rev-vdW-DF2 single point on a slab in our DFT code, with a search for lower electronic states, 3 runs (96 to 108 atoms): 25 to 335 s each on 16 vCPUs (AMD EPYC).", "r²SCAN+rVV10 single point on a slab in our DFT code, with a search for lower electronic states, 2 runs (96 to 108 atoms): 137 to 199 s each on 16 vCPUs (AMD EPYC).", "optB88-vdW single point on a slab in our DFT code, with a search for lower electronic states, 2 runs (96 to 108 atoms): 42 to 187 s each on 16 vCPUs (AMD EPYC, Intel Xeon).", "RPBE single point on a slab in our DFT code, with a search for lower electronic states, 2 runs (96 to 108 atoms): 25 to 64 s each on 16 vCPUs (AMD EPYC, Intel Xeon).", "searches for saddles and their ends with a learned potential, and not DFT (108 atoms): 18 s on one shared H100.", "rev-vdW-DF2 force constants of an adsorbate by finite differences in our DFT code, 2 runs (108 atoms): 708 to 2,781 s each on 16 vCPUs (AMD EPYC, Intel Xeon)."]}